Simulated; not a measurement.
{"formula": "CuZnF6", "space_group": "P-31c", "property": "magnetic ordering temperature, exchange couplings and magnons", "method": {"name": "r²SCAN linear response, with a classical Monte Carlo", "program": "The DFT code and UppASD 6.0.2", "known_error": "Our tests had too few crystals with such spins to give its error, but a weak ferromagnet's temperature can be over ten times too high."}, "notes": ["These values belong to the calculated collinear order, which may well not be the real one, and another order would have others.", "The spins are turned slightly, with all the electrons free to relax, and the energy is mapped on E = −Σ J e·e over pairs of unit vectors, so a positive J favours parallel spins.", "The response is on a k-mesh of 600 points, with 172 empty bands and a smearing of 0.1 eV.", "The Curie–Weiss temperature is much rougher than an ordering temperature, and can have the wrong sign where couplings compete.", "The remaining notes are on the crystal's structure and ground state.", "Without a U, r²SCAN can turn an insulating oxide or halide with moments into a metal.", "r²SCAN can give a metal moments that are too large, or that the real one lacks, and can choose the wrong order."], "caution": "Some of these results are doubtful; see the notes after them.", "structure": {"cell": {"a": 4.795, "c": 8.943}, "sites": [["Cu", "2b", 0, 0, 0], ["Zn", "2c", "1/3", "2/3", 0.25], ["F", "12i", 0.0215, 0.3232, 0.1195]], "relaxed_in": "r²SCAN", "starting_structure": "a calculated one from the Alexandria database"}, "values": {"curie_temperature_K": null}, "ground_state": {"method": "r²SCAN", "program": "dft", "energy_above_hull_meV_per_atom": 45, "magnetic_order": "ferromagnetic"}, "notes_on_the_results": {"notes": ["This response gave KCuF₃ over four times its measured temperature, so for a fluoride with spins on Cu none of the figures below is given as a value.", "An oxide or a halide without a gap is often a false metal, whose couplings can be far from the real crystal's.", "In this calculation it is a metal. Its spins are Cu 1.00 μB, with what they induce around them.", "The chief couplings in meV, each with the first atom's number of such neighbours: Cu–Cu +9.7 (2 at 4.47 Å), +3.7 (6 at 4.80 Å), +3.7 (6 at 6.56 Å), +2.1 (6 at 6.56 Å).", "All of one atom's couplings add up to: Cu +75.4 meV. The model fades them out between 7 and 14 Å, and each sum is of the faded ones, though the chief couplings are given whole.", "In the model this order is stable against every small turn, so no spiral, canting or other order lies lower.", "In a classical Monte Carlo (UppASD) it orders at 244 K, against 292 K in mean field. Moments this small change their size as they turn, which the model leaves out, so the temperatures may be wrong by a factor of two or more. The Curie–Weiss temperature is +292 K.", "Magnons, by UppASD's linear spin-wave theory without anisotropy: their band is 216 meV wide, and the stiffness D of ħω = Dq² is 745 meV Å², the geometric mean of three principal values that run from 640 to 1000. That is an exchange stiffness A of 3.3 pJ/m. The higher magnons would be broadened by the electrons' spin flips. The model holds these small moments at a fixed size, so its magnons may be far off.", "The remaining notes are on the crystal's structure and ground state.", "Another structure of this formula, one from Alexandria in space group R-3, lies 11 meV per atom below the crystal.", "The Cu ions lie on a symmetry axis and, by a rough count from the net moment, may have their d level partly filled. Uniform strains that split it led to no clearly lower state, but no run started from a Jahn–Teller distortion that alternates from ion to ion. So r²SCAN could have missed a gap that needs such a distortion, or an order of the orbitals or charges."]}, "run_times": {"this_property": ["r²SCAN single point (16 atoms, 108 k-points, spin-polarised, light settings): 14 s on 4 vCPUs (AMD EPYC).", "r²SCAN single point with exchange couplings (16 atoms, 600 k-points, spin-polarised): 15 min on 16 vCPUs (AMD EPYC).", "UppASD, classical Heisenberg Monte Carlo temperature scan with the model's ground state and spin waves (2 spins and 132 couplings per cell, supercells of some thousands of spins): 28 s on 16 vCPUs (AMD EPYC).", "Together these used 4.2 vCPU-hours."]}}